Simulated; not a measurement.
{"reaction": "[ZnH(OMe)]2 → 2 ZnH(OMe)", "what": "Splitting the dimer of hydrido(methoxo)zinc, in the gas", "ligands": {"OMe": "methoxo"}, "about": "Each species is calculated as one uncharged molecule in vacuum, in its lowest form found, whatever its form in a real solid, liquid or vapour. Molecules are chosen to fill series, and some have never been made.", "series": ["Splitting the dimer of Zn(OMe)Z, in the gas", "Splitting the dimer of ZnHZ, in the gas"], "method": {"program": "The DFT code, in Gaussian basis sets, with all electrons and scalar relativity (X2C).", "structures": "Shapes, conformers and spins were searched with the learned potential OrbMol-v2. The lowest few of each spin were then relaxed in PBE0-D3(BJ), which also gave the harmonic vibrations. That used x2c-TZVPPall on C and H, and the energies' basis on other atoms.", "energies": "Single points on those structures, each with a search for lower electronic states, in x2c-TZVPPall (quadruple zeta from K on) with added diffuse functions, and with no counterpoise correction. Open shells are unrestricted, and so is a singlet where that lowers it. Each species has the spin that is lowest in ωB97M-V, which is the main method. ωB97M(2) is a double hybrid.", "CCSD(T)": "On restricted Hartree–Fock orbitals, in x2c-TZVPPall, plus MP2's change on going to x2c-QZVPPall with added diffuse functions. Hf to Hg instead have cc-pwCVTZ-PP and cc-pwCVQZ-PP, with core potentials. The valence is correlated, with any shells just under it, and the rest is frozen. It isn't extrapolated to a complete basis.", "thermal_terms": "An ideal gas at 1 bar, of rigid rotors with PBE0-D3(BJ)'s unscaled harmonic vibrations. The entropy of modes under about 100 cm⁻¹ is damped by Grimme's formula. Only one conformer counts, so entropies and free energies of floppy molecules are rough. All the methods share these terms, and the spin–orbit shift.", "charges_and_bond_orders": "Intrinsic charges and spin populations come from the DFT code's own form of intrinsic atomic orbitals, and bond orders are Wiberg–Mayer indices in similar orbitals.", "spin_orbit_coupling": "Only degenerate radicals' first-order lowering is counted, from their PBE0 orbitals, or for a free atom from the DFT code's built-in PBE atom."}, "check_against_measurements": "This reaction counts as unchecked, as the check had too few cases like it. On 20 measured enthalpies of splitting dimers (halides of Li, Na, K, Al, Ga, In, Sn and Fe, and Al2Me6), ωB97M-V is off by a mean of 5 kJ/mol (3.1%), and passes the marks that were set beforehand.", "check_of_the_search": "Of 139 random reactions that were searched again, with 2.5 times the effort and other random starts, 0 of 263 species and 2 of 32 saddles came out over 4 kJ/mol lower. The largest fall in a barrier was 41 kJ/mol (13%). The reaction enthalpies moved by a mean of 0.1 kJ/mol (0.04%). That leaves out 1 whose repeat hadn't ended.", "products_less_reactants": {"enthalpy_at_298_K_kJ_per_mol": {"ωB97M-V": 166.7, "PBE0-D3(BJ)": 160.8, "r²SCAN-D4": 166.8, "ωB97M(2)": 170.4, "CCSD(T)": 185.3}, "agreement": "The 5 values agree on its sign. They span 24 kJ/mol, or 15% of ωB97M-V's.", "its_parts_kJ_per_mol": {"ωB97M-V electronic energy": 171.3, "spin–orbit shift": 0.0, "PBE0-D3(BJ) zero-point energy": -3.4, "heating to 298 K": -1.2}, "PBE0-D3(BJ)_entropy_at_298_K_J_per_mol_K": 167, "ωB97M-V_Gibbs_energy_at_1_bar_kJ_per_mol": {"298 K": 117, "500 K": 82, "700 K": 48}, "D3(BJ)_dispersion's_part_of_PBE0's_value_kJ_per_mol": 11.3}, "ceilings_on_the_rate": {"method": "A rough ceiling, as no path was searched: the equilibrium constant, times the rate at which the two products would rejoin if every collision of hard spheres 5 Å across did so, and at most kT/h. A barrier to rejoining, a change of spin or the need to line up makes the real rate lower, perhaps by powers of ten. It's the forward rate alone, in the high-pressure limit, so a small molecule at a reactor's pressure can be far slower, and a surface far faster. The rates aren't checked against measurements, and an error of 10 kJ/mol changes one 8-fold at 300 °C. The methods share their entropies, whose error can be tenfold too, and isn't in the spread.", "200 °C": {"log10_of_the_rate_per_s": {"ωB97M-V": -0.1, "PBE0-D3(BJ)": 0.5, "r²SCAN-D4": -0.1, "ωB97M(2)": -0.5, "CCSD(T)": -2.2}, "spread_across_methods_in_powers_of_ten": 2.7, "in_ωB97M-V": {"set_by": "the products' parting", "ΔH_kJ_per_mol": 164, "log10_of_the_prefactor_of_exp(−ΔH/RT)_per_s": 18.0}}, "300 °C": {"log10_of_the_rate_per_s": {"ωB97M-V": 3.1, "PBE0-D3(BJ)": 3.6, "r²SCAN-D4": 3.1, "ωB97M(2)": 2.7, "CCSD(T)": 1.4}, "spread_across_methods_in_powers_of_ten": 2.2, "in_ωB97M-V": {"set_by": "the products' parting", "ΔH_kJ_per_mol": 162, "log10_of_the_prefactor_of_exp(−ΔH/RT)_per_s": 17.8}}, "400 °C": {"log10_of_the_rate_per_s": {"ωB97M-V": 5.3, "PBE0-D3(BJ)": 5.8, "r²SCAN-D4": 5.3, "ωB97M(2)": 5.0, "CCSD(T)": 3.9}, "spread_across_methods_in_powers_of_ten": 1.9, "in_ωB97M-V": {"set_by": "the products' parting", "ΔH_kJ_per_mol": 160, "log10_of_the_prefactor_of_exp(−ΔH/RT)_per_s": 17.7}}}, "species": [{"species": "[ZnH(OMe)]2", "name": "hydrido(methoxo)zinc dimer", "formula": "C2H8O2Zn2", "spin": "singlet", "starts_relaxed": {"by the learned potential": 64, "by DFT, until clearly higher": 1}, "in_PBE0-D3(BJ)": {"bonds_to_the_centre": [{"ligand": "H", "count": 2, "distances_Å": {"Zn–H": 1.517}, "bond_order": 0.67, "relaxed_force_constant_N_per_m": 224, "ligand's_intrinsic_charge_e": -0.47}, {"ligand": "OMe", "count": 2, "binds": "bridging", "distances_Å": {"Zn–O": [1.937, 1.937]}, "sum_of_those_bonds'_orders": 0.38, "ligand's_intrinsic_charge_e": -0.78}], "angles_degrees": {"H–Zn–O": [139, 140], "O–Zn–O": [80]}, "distance_between_the_centres_Å": 2.958, "bond_order_between_the_centres": 0.0, "centre's_charge_e": {"intrinsic": 1.25, "Bader": 1.01}, "dipole_moment_D": 0.1, "highest_filled_level_eV": -7.75, "orbital_gap_eV": 7.46, "zero_point_energy_kJ_per_mol": 254.0, "entropy_at_298_K_J_per_mol_K": 426, "strongest_harmonic_infrared_bands_[cm⁻¹,km/mol]": [[430, 240], [447, 180], [1124, 482], [1959, 239], [3007, 199]], "atoms_Å": "Zn 0.000 0.000 0.000; H 0.076 0.283 1.488; C 2.564 -0.193 -1.613; O 1.164 -0.258 -1.526; H 3.033 -0.772 -0.810; H 2.919 0.840 -1.538; H 2.911 -0.601 -2.567; Zn -0.168 -0.538 -2.903; H -0.245 -0.808 -4.394; C -2.734 -0.280 -1.297; O -1.332 -0.318 -1.372; H -3.180 -0.895 -2.083; H -3.111 0.742 -1.412; H -3.082 -0.663 -0.333"}}, {"species": "ZnH(OMe)", "name": "hydrido(methoxo)zinc", "formula": "CH4OZn", "spin": "singlet", "starts_relaxed": {"by the learned potential": 32, "by DFT, until clearly higher": 3}, "in_PBE0-D3(BJ)": {"bonds_to_the_centre": [{"ligand": "H", "count": 1, "distances_Å": {"Zn–H": 1.495}, "bond_order": 0.68, "relaxed_force_constant_N_per_m": 244, "ligand's_intrinsic_charge_e": -0.44}, {"ligand": "OMe", "count": 1, "distances_Å": {"Zn–O": 1.759}, "bond_order": 0.38, "relaxed_force_constant_N_per_m": 352, "ligand's_intrinsic_charge_e": -0.76}], "angles_degrees": {"H–Zn–O": [175]}, "centre's_charge_e": {"intrinsic": 1.2, "Bader": 0.94}, "dipole_moment_D": 1.13, "highest_filled_level_eV": -7.35, "orbital_gap_eV": 6.81, "zero_point_energy_kJ_per_mol": 125.3, "entropy_at_298_K_J_per_mol_K": 296, "strongest_harmonic_infrared_bands_[cm⁻¹,km/mol]": [[489, 71], [503, 73], [1149, 205], [2044, 88], [2980, 118]], "atoms_Å": "Zn 0.000 0.000 0.000; H 1.025 -0.947 -0.536; C -1.463 1.716 1.744; O -1.270 1.111 0.498; H -1.622 0.987 2.549; H -0.622 2.358 2.038; H -2.355 2.349 1.696"}}], "notes_on_the_results": {"remarks": ["The dimer is bridged by 2 OMe."]}, "run_times": ["search over shapes, conformers and spins, with the learned potential OrbMol-v2, 2 runs (7 to 14 atoms): 37 to 92 s each on 4 vCPUs (AMD EPYC, Intel Xeon).", "PBE0-D3(BJ) relaxations and vibrations, in the DFT code (14 atoms): 153 s on 8 vCPUs (AMD EPYC).", "single points in four functionals, with PBE0's charges and bond orders, in the DFT code (14 atoms): 115 s on 8 vCPUs (Intel Xeon).", "PBE0-D3(BJ) relaxations and vibrations, in the DFT code (7 atoms): 137 s on 4 vCPUs (AMD EPYC).", "single points in four functionals, with PBE0's charges and bond orders, in the DFT code (7 atoms): 52 s on 4 vCPUs (AMD EPYC).", "CCSD(T) in a triple-zeta basis, and MP2 in a quadruple-zeta one, in the DFT code (14 atoms): 396 s on 16 vCPUs (AMD EPYC).", "CCSD(T) in a triple-zeta basis, and MP2 in a quadruple-zeta one, in the DFT code (7 atoms): 21 s on 8 vCPUs (AMD EPYC)."]}